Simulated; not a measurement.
{"formula": "Tl2MoO4", "space_group": "C2", "property": "effective masses", "method": {"name": "r²SCAN without spin–orbit coupling or phonons, as the bare bands' conductivity masses, averaged over each edge's carriers at 300 K", "program": "The DFT code and BoltzTraP2 26.3.1", "known_error": "Without spin–orbit coupling, masses in compounds of Tl, Pb, Bi, Po or At can be far off, and in our tests on two lead chalcogenides were about four times the measured ones or more."}, "notes": ["A carrier's mass is the harmonic mean over directions.", "The distance to the next band is the least at one k-point, among the states within 0.1 eV of the edge.", "Spin–orbit coupling on its heavy atoms can change the masses markedly.", "Coordinates of k are in the reciprocal axes of the conventional cell.", "The remaining notes are on the crystal's structure and ground state.", "In a wide-gap oxide of Ti, V, Nb, Ta, Mo or W, the gap in r²SCAN is typically 0 to 15% below the measured edge of absorption, by our tests.", "With spin–orbit coupling a gap in r²SCAN is usually too narrow, so it needn't be nearer the real one than the gap without."], "structure": {"cell": {"a": 10.454, "b": 6.498, "c": 8.046, "beta": 91.41}, "sites": [["Tl", "2a", 0, 0, 0], ["Tl", "2b", 0, 0.0422, 0.5], ["Tl", "4c", 0.164, 0.4974, 0.8183], ["Mo", "4c", 0.1609, 0.5194, 0.3075], ["O", "4c", 0.0506, 0.7259, 0.3024], ["O", "4c", 0.0841, 0.3151, 0.1973], ["O", "4c", 0.1981, 0.4369, 0.5125], ["O", "4c", 0.1973, 0.0928, 0.7943]], "relaxed_in": "r²SCAN", "starting_structure": "a calculated one from the Materials Project"}, "values": {"electron_mass_mₑ": 2.7, "electron_masses_by_direction_mₑ": {"at 15° from the normal to the bc plane": 1.4, "at 15° from c": 3.8, "along b": 6.4}, "electron_density_of_states_mass_mₑ": 6.6, "effective_density_of_conduction_states_at_300_K_per_cm3": 4.3e+20, "conduction_bottom_at": "near k = (0.56, 0.02, 0.44)", "distance_to_the_next_conduction_band_eV": 0.18, "hole_mass_mₑ": 1.4, "hole_masses_by_direction_mₑ": {"at 3° from the normal to the bc plane": 1.1, "at 3° from c": 1.5, "along b": 2.0}, "hole_density_of_states_mass_mₑ": 1.4, "effective_density_of_valence_states_at_300_K_per_cm3": 4.2e+19, "valence_top_at": "Γ", "distance_to_the_next_valence_band_eV": 0.39}, "ground_state": {"method": "r²SCAN", "program": "dft", "energy_above_hull_meV_per_atom": 0, "magnetic_order": "none"}, "run_times": {"this_property": ["r²SCAN single point with band energies, 5 runs (14 atoms, 36 k-points): from 10 s (bands at 57 k-points) to 33 s (bands at 320 k-points) on 16 vCPUs (AMD EPYC), summing to 2.0 min.", "r²SCAN single point with band energies (14 atoms, 36 k-points, bands at 1 k-point): 12 s on 4 vCPUs (AMD EPYC).", "BoltzTraP2, band interpolation and Boltzmann transport (14 atoms, 5 bands, 572 irreducible k-points): 6 s on 4 vCPUs (AMD EPYC).", "Together these used 34 vCPU-minutes."]}}